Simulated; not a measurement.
{"formula": "ThRh3", "space_group": "Pm-3m", "property": "Bader charges", "method": {"name": "r²SCAN, with Bader's analysis of the density", "program": "our DFT code", "known_error": "In our tests on over 100 crystals, our DFT code's and VASP's mean charges of an element differed by 0.01 e in the median, and by about 0.3 e at most, in perchlorates, where our DFT code's match a calculation with all the electrons."}, "notes": ["A Bader charge is not an oxidation state: in a salt it's usually smaller, and in an alloy it also counts how the atoms share the space.", "Our own script averages the atoms' charges, and gives any maximum of the density on a bond between two like atoms of a non-metal or metalloid to those atoms.", "Electrons between the atoms, as in an electride, count as an atom's unless the density has a maximum there.", "The values leave out spin–orbit coupling."], "caution": "The crystal's structure or ground state is in some doubt; see the notes after the results.", "values": {"mean_charges_e": {"Th": 1.68, "Rh": -0.56}, "mean_basin_volumes_Å3": {"Th": 17.8, "Rh": 17.1}}, "structure": {"cell": {"a": 4.103}, "sites": [["Th", "1a", 0, 0, 0], ["Rh", "3c", 0, 0.5, 0.5]], "relaxed_in": "r²SCAN", "starting_structure": "a measured one from the Crystallography Open Database"}, "ground_state": {"method": "r²SCAN", "program": "our DFT code", "energy_above_hull_meV_per_atom": 0, "magnetic_order": "none"}, "notes_on_the_results": {"notes": ["The remaining notes are on the crystal's structure and ground state.", "Learned potentials relaxed some other structures of this formula and put them higher, and DFT didn't calculate them, so one may still be lower."]}, "run_times": {"this_property": ["Our DFT code, r²SCAN single point with Bader charges (4 atoms, 3,456 k-points): 9 s on 4 vCPUs (AMD EPYC)."]}}